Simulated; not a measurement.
{"series": "Knocking Hf, kicked with one shared ligand, off aminated monoclinic HfO₂(001), with 3.8 bridging NH₂ and 3.8 bridging OH per nm², along the normal, after a modification (added HCl)", "what_changes": "the coverage, and with it the site", "about": "These values are gathered from the members' own records, and the series may have further members that aren't given here. A pair of members is compared in the methods that have both. The methods disagree on it if two put it in opposite orders, each by more than any stated margin, and it's otherwise too close to tell if one is within that margin. Signs are counted likewise. A percentage is null where the mean size is within the margin. Agreement between methods doesn't show that they're right.", "quantities": [{"quantity": "the least kick that takes it off, in eV", "methods_and_checks": ["Molecular dynamics in r²SCAN in VASP, on few k-points, with each threshold found to within 3%. Where surfaces are compared, each has one site, chosen for its few bonds to the host, and beside a foreign atom if any is. It needn't be the easiest site. A group's atoms all get the same velocity, and the threshold for a recoil of just one of them could be quite different. A sample was searched again in other functionals. Three thresholds in r²SCAN were checked against electron-beam damage. A threshold's largest part is the energy to free an atom, which was checked by 24 elements' cohesive energies, without zero-point or spin–orbit terms. In r²SCAN those are a mean of 0.36 eV (6%) off, and the differences between elements 0.51 eV (25%), of which 94% have the right sign. The three thresholds meet the marks that were set beforehand, and those differences miss theirs, of 20%. Neither check has a surface of this sort, so it's unchecked."], "members": [{"member": "none: Hf(NH₂) from atom 100, with 6 bonds to Hf and O", "note": "HfO(NH₂)(OH) leaves. Its own record lists doubts.", "r²SCAN": 14.4}, {"member": "2 in the cell, or 1.9 per nm²: HfCl from atom 54, with 7 bonds to Hf and O", "note": "HfCl(OH)₃ leaves. Its own record lists doubts.", "r²SCAN": 24.5}]}, {"quantity": "the frozen removal energy, in eV", "methods_and_checks": ["In VASP, on few k-points. The energy to take the kicked atoms far away with every atom frozen, theirs and the slab's, as single points on the r²SCAN structure. The slab and the free atoms are each neutral, and each the lowest that a few starting spins led to. The other methods start from r²SCAN's electronic states, and only rVV10 has long-range dispersion. Nothing relaxes, so it's more than a desorption energy. It can't be measured."], "members": [{"member": "none: Hf(NH₂) from atom 100, with 6 bonds to Hf and O", "note": "Its own record lists doubts.", "r²SCAN": 20.36, "r²SCAN+rVV10": 20.84, "PBEsol": 20.17, "RPBE": 17.55, "HSE06": 20.44}, {"member": "2 in the cell, or 1.9 per nm²: HfCl from atom 54, with 7 bonds to Hf and O", "note": "Its own record lists doubts.", "r²SCAN": 22.28, "r²SCAN+rVV10": 22.79, "PBEsol": 22.78, "RPBE": 19.39, "HSE06": 22.25}], "agreement": {"margin": 0.1, "all methods": {"on_each_member's_sign": {"agree": 2, "disagree": 0}, "on_each_pair's_order": {"agree": 1, "disagree": 0}}, "r²SCAN+rVV10 against r²SCAN": {"on_each_member's_sign": {"agree": 2, "disagree": 0}, "on_each_pair's_order": {"agree": 1, "disagree": 0}, "mean_difference": 0.495, "mean_absolute_difference_as_percent_of_the_mean_size": 2.3, "mean_absolute_difference_in_changes_between_members_as_percent_of_their_mean_size": 1.6}, "PBEsol against r²SCAN": {"on_each_member's_sign": {"agree": 2, "disagree": 0}, "on_each_pair's_order": {"agree": 1, "disagree": 0}, "mean_difference": 0.155, "mean_absolute_difference_as_percent_of_the_mean_size": 1.6, "mean_absolute_difference_in_changes_between_members_as_percent_of_their_mean_size": 35.9}, "RPBE against r²SCAN": {"on_each_member's_sign": {"agree": 2, "disagree": 0}, "on_each_pair's_order": {"agree": 1, "disagree": 0}, "mean_difference": -2.85, "mean_absolute_difference_as_percent_of_the_mean_size": 13.4, "mean_absolute_difference_in_changes_between_members_as_percent_of_their_mean_size": 4.2}, "HSE06 against r²SCAN": {"on_each_member's_sign": {"agree": 2, "disagree": 0}, "on_each_pair's_order": {"agree": 1, "disagree": 0}, "mean_difference": 0.025, "mean_absolute_difference_as_percent_of_the_mean_size": 0.3, "mean_absolute_difference_in_changes_between_members_as_percent_of_their_mean_size": 5.7}}}]}